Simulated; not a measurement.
{"formula": "HfCoPd2", "space_group": "P4/mmm", "property": "relaxed structure and formation energy", "method": {"name": "r²SCAN", "program": "dft", "known_error": "On magnetic metals in our tests, it missed measured formation enthalpies by 0.08 eV per atom and volumes by 2% on average. Its competing phases and elements may have used any of our builds. Put on one zero, their energies agreed within 0.13 meV per atom in nine of ten, but about one magnetic run in fifty ended in another state."}, "notes": ["A learned potential took the relaxation's first steps, and DFT finished it. No distortion of lower symmetry was looked for, except any that an order of spins or orbitals brings, so the crystal may be unstable against one.", "The values with spin–orbit coupling rest on a further run, with no atom moved and the spins started along c. All the others leave it out.", "The hull is built from a list of measured and predicted phases of these elements, in the same method. Most of those were relaxed by a learned potential and then loosely by DFT, which in a few left the potential's cell as it was.", "In our tests the cohesive energies of 22 transition metals missed by 0.4 eV per atom on average, and a compound carries its elements' errors in proportion.", "The states at the Fermi level are averaged over about 0.1 eV.", "Our list of phases has no other structure of this formula, so none was compared.", "r²SCAN puts the magnetic metals Cr, Fe and Co too low in energy beside many of their compounds, so one that has been made can seem unstable, most of all where that element is among its competing phases. In our tests, the formation energies of CoSb, Co₂P, Zr₂Co, HfCo₂, FeGe, FeSi and Cr₃Si lay about 0.1 to 0.2 eV per atom above measured ones, but those of Pt's alloys with Cr or Fe (CrPt₃, FePt, FePt₃ and Fe₃Pt) lay about as far below.", "r²SCAN can give a metal moments that are too large, or that the real one lacks, and can choose the wrong order."], "caution": "Some of these results are doubtful; see the notes after them.", "structure": {"cell": {"a": 3.882, "c": 3.953}, "sites": [["Hf", "1a", 0, 0, 0], ["Co", "1c", 0.5, 0.5, 0], ["Pd", "2e", 0, 0.5, 0.5]], "relaxed_in": "r²SCAN", "before_relaxation": {"source": "a calculated one from the Alexandria database", "space_group": "P4/mmm", "cell": {"a": 3.899, "c": 3.975}, "sites": [["Hf", "1a", 0, 0, 0], ["Co", "1c", 0.5, 0.5, 0], ["Pd", "2e", 0, 0.5, 0.5]]}}, "values": {"formation_energy_eV_per_atom": -0.534, "energy_above_hull_meV_per_atom": 134, "cohesive_energy_eV_per_atom": 5.36, "band_gap_eV": 0.0, "states_at_fermi_level_per_eV_per_atom": 0.32, "unenhanced_sommerfeld_coefficient_mJ_per_K2_per_mol_of_atoms": 0.76, "density_g_per_cm3": 12.55, "volume_Å3_per_atom": 14.9, "magnetic_order": "antiferromagnetic", "kind_of_order_is_decided_in_this_method": false, "net_moment_μB_per_formula_unit": 0.0, "formation_energy_with_spin_orbit_eV_per_atom": -0.536, "band_gap_with_spin_orbit_eV": 0.0, "states_at_fermi_level_with_spin_orbit_per_eV_per_atom": 0.31, "dimensions_of_bonding": 3, "is_polar": false, "nearest_neighbours_Å": {"Hf–Co": 2.75, "Pd–Pd": 2.75}, "neighbours": {"Hf": "4 Co at 2.75 Å and 8 Pd at 2.77 Å [cuboctahedron]", "Co": "4 Hf at 2.75 Å and 8 Pd at 2.77 Å [cuboctahedron]", "Pd": "4 Pd at 2.75 Å, 4 Hf at 2.77 Å and 4 Co at 2.77 Å [cuboctahedron]"}, "shortest_distances_of_other_pairs_Å": {"Hf–Hf": 3.88, "Co–Co": 3.88}, "lowest_mixture_of_other_formulas": [{"formula": "HfPd3", "space_group": "P6_3/mmc", "share_of_atoms": 0.667, "formation_energy_eV_per_atom": -0.881, "structure_is_from": "the Materials Project"}, {"formula": "Hf6Co23", "space_group": "Fm-3m", "share_of_atoms": 0.284, "formation_energy_eV_per_atom": -0.211, "structure_is_from": "the Materials Project"}, {"formula": "HfCo", "space_group": "Pm-3m", "share_of_atoms": 0.049, "formation_energy_eV_per_atom": -0.412, "structure_is_from": "the Materials Project"}], "energy_above_that_mixture_meV_per_atom": 134}, "notes_on_the_results": {"notes": ["The formation energy is relative to hcp Hf, ferromagnetic fcc Co (lower in r²SCAN than its usual form) and fcc Pd (ferromagnetic in r²SCAN, unlike the real metal; the moments lower that metal by about 10 meV per Pd atom).", "The magnetic order is undecided, since the lowest states are too close to rank with confidence."]}, "run_times": {"relaxation_and_ground_state": ["The learned potential PET-OMat, first guess at the structure, which DFT may not use (4 atoms): 9 s on 4 vCPUs (Intel Xeon).", "r²SCAN single point, 15 runs: from 4 s (4 atoms, 588 k-points, light settings) to 41 s (16 atoms, 196 k-points, spin-polarised, light settings) on 4 vCPUs, summing to 3.2 min.", "r²SCAN single point, 3 runs (spin-polarised): from 14 s (16 atoms, 180 k-points, light settings) to 51 s (16 atoms, 864 k-points) on 16 vCPUs, summing to 92 s.", "r²SCAN relaxation (4 atoms, 588 k-points, spin-polarised, 4 steps): 9 s on 4 vCPUs (AMD EPYC).", "r²SCAN relaxation, 6 runs (spin-polarised): from 11 s (8 atoms, 294 k-points, 5 steps) to 39 s (16 atoms, 196 k-points, 5 steps) on 16 vCPUs, summing to 2.5 min.", "r²SCAN single point with band energies (16 atoms, 864 k-points, bands at 111 k-points, spin-polarised): 79 s on 16 vCPUs (Intel Xeon).", "r²SCAN single point with density of states (16 atoms, 98 k-points, 784-point k-mesh for the density of states, spin-polarised): 41 s on 16 vCPUs (Intel Xeon).", "r²SCAN+SOC single point with density of states (16 atoms, 98 k-points, 784-point k-mesh for the density of states): 2.7 min on 16 vCPUs (Intel Xeon).", "Together these used 2.6 vCPU-hours."]}}